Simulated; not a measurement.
{"formula": "YFeSn3", "space_group": "Amm2", "property": "relaxed structure and formation energy", "method": {"name": "r²SCAN", "program": "dft", "known_error": "On magnetic metals in our tests, it missed measured formation enthalpies by 0.08 eV per atom and volumes by 2% on average. Its competing phases and elements may have used any of our builds. Put on one zero, their energies agreed within 0.13 meV per atom in nine of ten, but about one magnetic run in fifty ended in another state."}, "notes": ["The values with spin–orbit coupling rest on a further run, with no atom moved and the spins started along c. All the others leave it out.", "The hull is built from a list of measured and predicted phases of these elements, in the same method. Most of those were relaxed by a learned potential and then loosely by DFT, which in a few left the potential's cell as it was.", "In our tests the cohesive energies of 22 transition metals missed by 0.4 eV per atom on average, and a compound carries its elements' errors in proportion.", "The states at the Fermi level are averaged over about 0.1 eV.", "A label such as Sn1 counts that element's sites, in the structure's order.", "The formation energy is relative to hcp Y (ferromagnetic in r²SCAN, unlike the real metal; the moments lower that metal by about 40 meV per Y atom), ferromagnetic bcc Fe and grey Sn.", "Our list of phases has no other structure of this formula, so none was compared.", "r²SCAN puts the magnetic metals Cr, Fe and Co too low in energy beside many of their compounds, so one that has been made can seem unstable, most of all where that element is among its competing phases. In our tests, the formation energies of CoSb, Co₂P, Zr₂Co, HfCo₂, FeGe, FeSi and Cr₃Si lay about 0.1 to 0.2 eV per atom above measured ones, but those of Pt's alloys with Cr or Fe (CrPt₃, FePt, FePt₃ and Fe₃Pt) lay about as far below. r²SCAN puts grey tin, the reference for Sn, about 0.1 eV per atom too far below white tin, the metal (against the real difference in Mehl et al., arXiv:2010.07168). So a metal's formation energy can be about 0.1 eV too high for each Sn atom, as our fit to measured intermetallics also finds, with a wide scatter. That changes its energy above the hull only where elemental Sn is a competing phase.", "r²SCAN can give a metal moments that are too large, or that the real one lacks, and can choose the wrong order."], "structure": {"cell": {"a": 4.478, "b": 4.474, "c": 12.031}, "sites": [["Y", "2a", 0, 0, 0], ["Fe", "2a", 0, 0, 0.3218], ["Sn", "2a", 0, 0, 0.7093], ["Sn", "2b", 0.5, 0, 0.1903], ["Sn", "2b", 0.5, 0, 0.4413]], "relaxed_in": "r²SCAN", "before_relaxation": {"source": "a guess, made by putting other elements into a known structure and scaling its cell", "space_group": "I4mm", "cell": {"a": 4.578, "c": 10.886}, "sites": [["Y", "2a", 0, 0, 0], ["Fe", "2a", 0, 0, 0.3419], ["Sn", "2a", 0, 0, 0.5701], ["Sn", "4b", 0, 0.5, 0.2435]]}}, "values": {"formation_energy_eV_per_atom": -0.214, "energy_above_hull_meV_per_atom": 171, "cohesive_energy_eV_per_atom": 3.93, "band_gap_eV": 0.0, "states_at_fermi_level_per_eV_per_atom": 0.43, "unenhanced_sommerfeld_coefficient_mJ_per_K2_per_mol_of_atoms": 1.0, "density_g_per_cm3": 6.9, "volume_Å3_per_atom": 24.1, "magnetic_order": "antiferromagnetic", "kind_of_order_is_decided_in_this_method": true, "net_moment_μB_per_formula_unit": 0.0, "formation_energy_with_spin_orbit_eV_per_atom": -0.214, "band_gap_with_spin_orbit_eV": 0.0, "states_at_fermi_level_with_spin_orbit_per_eV_per_atom": 0.42, "dimensions_of_bonding": 3, "is_polar": true, "nearest_neighbours_Å": {"Fe–Sn": 2.61, "Y–Fe": 3.1}, "neighbours": {"Y": "2 Fe at 3.10 Å and 9 Sn at 3.20 to 3.50 Å", "Fe": "6 Sn (2 at 2.61, 2 at 2.66 and 2 at 2.74 Å) and 2 Y at 3.10 Å", "Sn1": "2 Fe at 2.61 Å (118° apart), 4 Sn at 3.17 Å and 3 Y (2 at 3.37 and 1 at 3.50 Å)", "Sn2": "2 Fe at 2.74 Å (110° apart), 5 Sn (1 at 3.02 and 4 at 3.17 Å) and 2 Y at 3.20 Å", "Sn3": "2 Fe at 2.66 Å (115° apart), 1 Sn at 3.02 Å and 4 Y at 3.24 Å"}, "lowest_mixture_of_other_formulas": [{"formula": "Y2Sn5", "space_group": "Pmmn", "share_of_atoms": 0.7, "formation_energy_eV_per_atom": -0.549, "structure_is_by_analogy": true}, {"formula": "Fe", "share_of_atoms": 0.2}, {"formula": "Sn", "share_of_atoms": 0.1}], "energy_above_that_mixture_meV_per_atom": 171}, "notes_on_the_results": {"notes": ["DFT reaches this structure both by itself and after a learned potential has taken the relaxation's first steps. No distortion of lower symmetry was looked for, except any that an order of spins or orbitals brings, so the crystal may be unstable against one.", "The crystal's relaxation began in space group I4mm with 5 atoms in the primitive cell, and didn't keep that symmetry."]}, "run_times": {"relaxation_and_ground_state": ["The learned potential PET-OMat, first guess at the structure, which DFT may not use (5 atoms): 7 s on 4 vCPUs (Intel Xeon).", "r²SCAN single point, 25 runs: from 7 s (5 atoms, 75 k-points, spin-polarised) to 37 s (10 atoms, 196 k-points, spin-polarised, light settings) on 4 vCPUs (AMD EPYC), summing to 6.7 min.", "r²SCAN single point, 10 runs (spin-polarised): from 10 s (10 atoms, 216 k-points, light settings) to 59 s (20 atoms, 216 k-points) on 16 vCPUs (AMD EPYC), summing to 3.5 min.", "r²SCAN relaxation, 7 runs (spin-polarised): from 11 s (5 atoms, 400 k-points, 6 steps) to 92 s (10 atoms, 192 k-points, 22 steps) on 16 vCPUs (AMD EPYC), summing to 5.4 min.", "r²SCAN relaxation, 2 runs (5 atoms, 6 steps): 20 s (400 k-points) and 26 s (147 k-points, spin-polarised) on 4 vCPUs (AMD EPYC).", "r²SCAN single point with band energies (10 atoms, 432 k-points, bands at 239 k-points, spin-polarised): 52 s on 16 vCPUs (AMD EPYC).", "r²SCAN single point with density of states (10 atoms, 96 k-points, 768-point k-mesh for the density of states, spin-polarised): 38 s on 16 vCPUs (AMD EPYC).", "r²SCAN+SOC single point with density of states (10 atoms, 96 k-points, 768-point k-mesh for the density of states): 65 s on 16 vCPUs (AMD EPYC).", "Together these used 3.6 vCPU-hours."]}}